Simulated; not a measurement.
{"formula": "MnO(OH)", "space_group": "P2_1/c", "property": "magnetocrystalline anisotropy and orbital moments", "method": {"name": "r²SCAN with spin–orbit coupling, in the projected form, by second variation, without the spins' canting", "program": "dft", "known_error": "Our tests hardly cover such a crystal, and so don't give its error. r²SCAN has no unique form for spins that can tilt. On 60 random magnets with small cells, in the DFT code but with older PAW data and coarser k-meshes, the spin–orbit part in its multicollinear form, which we trust less, differed from the projected form's by a median of 21%, and had the other sign for 6."}, "notes": ["These values belong to the calculated collinear order, which may well not be the real one, and another order would have others.", "None of the insulators with first-row d³ or high-spin d⁵ ions that we set against measurement had a measured anisotropy over 0.3 meV per magnetic atom. Where the calculated one was larger, PBE and r²SCAN have differed by as much as a factor of two or three.", "The anisotropy is for 0 K, and includes the dipolar energy. We haven't tested the orbital moments against measurements.", "An element's sites are numbered as they come in the structure.", "The remaining notes are on the crystal's structure and ground state.", "In our tests on oxides, the gap in r²SCAN with a U missed measured ones by 0.5 eV on average, and was about as often too wide as too narrow.", "r²SCAN+U can choose the wrong magnetic order, or give one to a crystal that really has none."], "caution": "Some of these results are doubtful; see the notes after them.", "structure": {"cell": {"a": 5.308, "b": 5.3, "c": 5.315, "beta": 114.16}, "sites": [["Mn", "4e", 0.2362, 0.012, 0.2463], ["O", "4e", 0.1252, 0.1253, 0.8798], ["O", "4e", 0.3746, 0.6228, 0.1285], ["H", "4e", 0.2816, 0.5253, 0.2307]], "relaxed_in": "r²SCAN+U (U = 1.7 eV on Mn)", "starting_structure": "a measured one from the Crystallography Open Database"}, "values": {"anisotropy_constant_MJ_per_m3": 1.49, "anisotropy_energy_meV_per_magnetic_atom": 0.32, "easy_axis": "b", "hard_axis": "[0.95 0 1]", "direction_is_clear_of_the_known_error": null, "orbital_moments_μB": {"spins along b": {"Mn": -0.015}, "spins along [1 0 −0.88]": {"Mn": -0.006}}}, "ground_state": {"method": "r²SCAN+U", "program": "dft", "energy_above_hull_meV_per_atom": 0, "magnetic_order": "antiferromagnetic"}, "notes_on_the_results": {"notes": ["In the calculated order, spins are opposed in all of the Mn–Mn pairs at 2.79 Å and in all at 2.99 Å. The real crystal's pattern can be another.", "These values may be far off, even in sign, since it is an insulator whose Mn has 4 of one spin's d orbitals, and none of the other's, over 80% full.", "Spin–orbit coupling is added to the collinear state by second variation. In r²SCAN the spin moments within atomic spheres are Mn ±3.26 and ±3.20; O1 ±0.03 μB. This calculation leaves out the U, so its moments and gap differ from the ground state's. Without spin–orbit coupling, and on a rough k-mesh, the gap is about 1.5 eV.", "The easiest direction comes out as b. Spins along [1 0 −0.88] cost 0.318 meV per magnetic atom more, and along [0.95 0 1], the hardest, 0.559. The barrier between the first two is K = 1.49 MJ/m³. In our tests on insulators semilocal functionals have missed by as much as this K, so which direction is easiest is in some doubt.", "In meV per magnetic atom, the energy along [1 0 −0.88] less that along b is made of +0.321 from spin–orbit coupling in second variation and −0.004 from the dipolar fields between the atoms (without a sample's shape). Half the change in each element's spin–orbit energy is Mn +0.331, O −0.008, H +0.000. That splits what two elements cause together equally between them, and would add up to the first part if second order were exact.", "Orbital moments are means over a site's atoms, projected on orthogonalised (Löwdin) atomic orbitals, in second variation, and positive where parallel to the atom's spin.", "The dipolar part is summed over the spin density of the run without spin–orbit coupling. It leaves out each atom's field on itself, taking an atom to be all the points that lie nearest to it. With touching spheres as the atoms, it would be +0.005 meV per magnetic atom, in place of −0.004.", "In its projected form, r²SCAN sees the spin density only along the direction that is being tested, so a tilt of the spins away from that direction has no exchange field. Symmetry lets the spins cant when they lie along some of these directions. The projected form leaves out the energy of that canting, which can exceed the whole anisotropy, and reverse its sign. Second variation in the multicollinear form, which includes canting but can also give an ion a false anisotropy, above all one of spin ½, would make the whole energy along [1 0 −0.88] less that along b +0.334 meV per magnetic atom, in place of +0.318.", "The finest k-mesh has 384 points, with a smearing of 0.05 eV. The directions are compared by their free energies at that smearing. The PAW data and the cutoff, of 594 eV, are the defaults of the DFT code.", "The remaining notes are on the crystal's structure and ground state.", "In its magnetic order, a distortion shifts atoms by up to 0.02 Å, which is averaged out in the structure that is given."]}, "run_times": {"this_property": ["r²SCAN single point (32 atoms, 48 k-points, spin-polarised): 29 s on 8 vCPUs (Intel Xeon).", "NumPy and SciPy, dipolar sum over the spin density: 13 s on 8 vCPUs (Intel Xeon).", "r²SCAN single point with force-theorem magnetic anisotropy, continued from the converged state, 3 runs (32 atoms, 48 k-points, spin-polarised): from 72 s to 6.6 min (384-point k-mesh for the non-self-consistent bands) on 8 vCPUs (Intel Xeon), summing to 13 min.", "Together these used 1.9 vCPU-hours."]}}